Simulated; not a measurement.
{"formula": "Tl4OBrF", "space_group": "P2_1/m", "property": "orbital make-up of the electronic states", "method": {"name": "r²SCAN+rVV10, with Löwdin's projections of the states", "program": "our DFT code", "known_error": "In our tests on 61 crystals, our DFT code and VASP agreed within 0.05 eV on a centre and 1 point on a share nine times in ten, but another choice of orbitals often changes a share by 10 to 60% of itself, and typically moves a centre by 0.1 eV, or by 0.3 for an early metal's d and 0.7 for a metal's p."}, "notes": ["Our DFT code projects the states on free atoms' orbitals, made orthogonal by Löwdin's method, and our own script averages over energy, so counts and shares are approximate.", "A shell's centre is the mean energy of the middle 80% of its filled states, over all its element's atoms, and its marks are the means around their 10% and 90% points. Its count includes its share of the bonds, so a formally empty shell has one too.", "What a shell has below the lowest energy that is counted, as in the 2s bands of N, O and F, is left out, so its count can be short.", "Energies are from the valence-band top, and states are counted down to −12 eV, or −17 for Tl 6s. A shell may have gaps between its marks, so its centre is a mean and needn't be a level. Weight in a distant band can pull a mark far out, and the centre too.", "The shares of the highest filled and the lowest empty state are means over any states that are degenerate with them. Those within 0.3 eV can differ, since a flatter band nearby can outweigh that state.", "The rest of the states lies in shells that aren't named, such as most elements' outer s, or in no orbital, as between the atoms.", "These states are calculated without spin–orbit coupling, which would split Br 4p and Tl 6p.", "The remaining notes are on the crystal's structure and ground state.", "The gap in r²SCAN+rVV10 is typically 20 to 30% too narrow, by our tests."], "caution": "The crystal's structure or ground state is in some doubt; see the notes after the results.", "values": {"filled_shells": {"Tl 6s": {"electrons_per_atom": 1.7, "centre_eV": -3.7, "lower_mark_eV": -5.7, "upper_mark_eV": -0.4}, "Tl 6p": {"electrons_per_atom": 0.8, "centre_eV": -2.67, "lower_mark_eV": -5.6, "upper_mark_eV": -0.4}, "O 2p": {"electrons_per_atom": 4.9, "centre_eV": -1.78, "lower_mark_eV": -5.4, "upper_mark_eV": -0.3}, "Br 4p": {"electrons_per_atom": 5.3, "centre_eV": -1.93, "lower_mark_eV": -3.9, "upper_mark_eV": -0.7}, "F 2p": {"electrons_per_atom": 5.6, "centre_eV": -3.51, "lower_mark_eV": -5.3, "upper_mark_eV": -2.2}}, "shares_within_0.3_eV_of_the_valence_band_top_percent": {"O 2p": 39, "Tl 6s": 31, "Tl 6p": 12, "Br 4p": 11, "F 2p": 4, "the rest": 2}, "shares_within_0.3_eV_of_the_conduction_band_bottom_percent": {"Tl 6p": 82, "O 2p": 5, "Tl 6s": 4, "F 2p": 3, "Br 4p": 1, "the rest": 5}, "shares_of_the_highest_filled_state_percent": {"Tl 6s": 45, "O 2p": 28, "Tl 6p": 11, "Br 4p": 9, "F 2p": 5, "the rest": 1}, "shares_of_the_lowest_empty_state_percent": {"Tl 6p": 87, "O 2p": 1, "Tl 6s": 1, "Br 4p": 1, "the rest": 10}}, "structure": {"cell": {"a": 6.513, "b": 6.953, "c": 8.569, "beta": 103.99}, "sites": [["Tl", "2e", 0.0324, 0.25, 0.4329], ["Tl", "2e", 0.1504, 0.25, 0.8897], ["Tl", "4f", 0.4445, 0.5024, 0.2908], ["O", "2e", 0.3035, 0.25, 0.6627], ["Br", "2e", 0.6827, 0.25, 0.0329], ["F", "2e", 0.8118, 0.25, 0.6323]], "relaxed_in": "r²SCAN+rVV10", "starting_structure": "a calculated one from the Alexandria database"}, "ground_state": {"method": "r²SCAN+rVV10", "program": "our DFT code", "energy_above_hull_meV_per_atom": 64, "magnetic_order": "none"}, "notes_on_the_results": {"notes": ["The remaining notes are on the crystal's structure and ground state.", "The crystal's strongest bonds, judged by their lengths, formed layers before its relaxation, and now form a three-dimensional network."]}, "run_times": {"this_property": ["Our DFT code, r²SCAN+rVV10 single point with density of states (14 atoms, 48 k-points, 504-point k-mesh for the density of states): 59 s on 16 vCPUs (Intel Xeon)."]}}